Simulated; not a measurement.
{"material": "amorphous SiO₂/largely crystalline HfO₂ with an oxide layer of 75% Nb and 25% Be", "family": "dipole layers between amorphous silica and largely crystalline hafnia", "design": {"dopant": "Nb", "codopant": "Be", "share": 25}, "added_cations_1e14_per_cm2": {"Be": 1.81, "Nb": 5.44}, "method": "Learned potentials made this structure. NEP89 quenched the two films, and PET-MAD relaxed them, and then, with every mass set to 25 u, melted the middle of the stack at 5000 K, held it at 3200 K for 4.5 ps, cooled it to 1400 K in 9 ps and then to 100 K, and relaxed it. r²SCAN at 500 eV (PAW, Γ point, dipole correction) then relaxed it for up to 12 steps, towards 0.12 eV/Å. Atoms tagged 0 stayed where the potentials put them, and those tagged 2 moved as one body. The undoped stacks' and crystalline oxides' values were calculated beforehand in the DFT code, with the same PAW files. A threshold shift is the vacuum step of a blank, which is the same stack with a layer of HfO₂, less this stack's.", "check_against_measurements": "This method missed its check: for six elements, differences between mean shifts were 0.32 V off, where 0.25 was allowed and predicting no change gives 0.44. That supports a large change's direction, and not its size. The other quantities are unchecked. No measured shift was compared for Be. No measured shift was compared for Nb.", "limits": "There is no silicon channel, gate metal or fixed charge, and the layer was put at the interface by hand. The potentials have no explicit long-range electrostatics. PET-MAD's energies favour large dipoles more than r²SCAN's do, so it probably exaggerates differences between layers. The slab's free faces can set its gap. The melt's height is fixed by an assumed volume for each oxide, which the added thickness mostly repeats.", "note": "This is one small glass. Its step scatters from glass to glass by 0.6 to 1.2 V, depending on the layer, so only the mean of many is a prediction. A state's shares are as the DFT code divides it among the atoms, and another division would give other shares.", "zero_of_the_shifts": "The blank only adds HfO₂ to HfO₂, which should shift nothing, yet its vacuum step lies 0.26 ± 0.05 V from that of the stack with no layer, for an unknown cause. So the zero of these shifts is unsure by about that much, and those from the blank were mostly more negative than the measured ones. This layer's mean shift is negative from the blank and positive from the stack with no layer, so the calculation doesn't show which way it moves a threshold.", "threshold_shift_of_all_cells_V": {"mean": -0.161, "standard_error": 0.064, "cells": 128, "mean_from_the_stack_with_no_layer": 0.104}, "r2SCAN": {"vacuum_step_hafnia_less_silica_eV": -1.824, "slab_gap_eV": 3.696, "highest_filled_state_shares": {"O": 0.95, "Si": 0.0, "Hf": 0.03, "Nb": 0.02, "Be": 0.0}, "lowest_empty_state_shares": {"O": 0.34, "Si": 0.0, "Hf": 0.06, "Nb": 0.59, "Be": 0.01}, "threshold_shift_V": -0.179, "largest_force_left_eV_per_angstrom": 0.119, "dopants": {"Be": {"effective_coordination_number": 3.36, "oxygen_bond_angstrom": 1.582, "share_of_its_oxygens_on_Si": 0.0, "share_of_its_oxygens_on_Hf": 0.86}, "Nb": {"effective_coordination_number": 4.66, "oxygen_bond_angstrom": 1.914, "share_of_its_oxygens_on_Si": 0.41, "share_of_its_oxygens_on_Hf": 0.48}}, "Si_O_Si_bridges": 42, "oxygens_on_one_Si": 12, "O_O_bonds": 0}, "structure_from_the_learned_potentials": {"cell_angstrom": [10.5, 10.5, 30.0], "elements": "O O Si O Si Si Si O O O O Si O O O O O O O Si O Si O Si O Si Si O O Si O Si O O O O O Si O O Si O Si Si O O Si O O O O Si Si O O O Si O Si O O O O O O O O Si O Si Si O Hf O O Hf O Hf O O Hf O Hf O O O O O Hf Hf O O Hf O O O O Hf O O Hf O O O O O O O Hf Hf O O O O Hf O Hf O Hf Hf O O Hf Hf Hf O O Hf O O Hf O Hf O O O O Hf O Hf O O O O Nb Nb Be O O Be O O O O O Nb O Nb Nb O O O O O Nb O O O O", "tags": "0111000110110110100101010110110110111100010001011111101100011000100111012211111112222121122112112121121111221221212222211222112122222111221121211111111111111111111111111", "positions_angstrom": [[1.367, 3.552, 9.298], [0.922, 6.626, 11.85], [6.901, 4.841, 9.83], [5.444, 5.694, 13.846], [2.68, 0.043, 7.503], [1.785, 3.06, 7.802], [7.221, 2.867, 6.187], [4.396, 0.543, 15.112], [9.992, 8.688, 13.982], [1.906, 1.447, 7.735], [6.285, 9.892, 11.597], [4.84, 9.276, 12.102], [5.672, 4.278, 8.89], [1.858, 9.963, 14.52], [5.209, 8.158, 13.17], [3.459, 10.0, 8.849], [4.361, 3.335, 13.703], [0.466, 3.497, 6.877], [2.461, 7.602, 8.829], [2.857, 3.158, 13.159], [6.526, 1.433, 5.786], [3.149, 0.393, 14.076], [8.234, 2.994, 7.539], [7.648, 9.489, 10.797], [9.153, 5.465, 6.809], [7.657, 6.601, 11.992], [8.865, 1.883, 14.292], [6.089, 9.77, 7.02], [8.992, 10.341, 11.07], [5.868, 3.372, 17.288], [8.081, 5.749, 9.128], [0.105, 10.345, 10.767], [2.635, 2.875, 11.557], [5.876, 3.805, 6.4], [2.374, 1.805, 13.897], [0.786, 10.022, 12.196], [6.479, 5.839, 11.115], [1.208, 2.839, 10.736], [10.291, 7.312, 8.122], [7.688, 7.738, 7.598], [4.943, 3.433, 7.711], [10.02, 0.745, 14.333], [8.811, 6.591, 7.93], [9.366, 3.856, 6.657], [3.839, 0.305, 6.356], [3.949, 8.533, 10.964], [5.399, 0.698, 6.752], [6.825, 3.69, 13.21], [8.776, 7.749, 16.048], [8.018, 7.909, 11.092], [3.872, 10.432, 12.696], [9.136, 7.422, 14.478], [8.014, 3.677, 12.143], [5.242, 8.067, 8.81], [7.545, 3.537, 10.602], [0.211, 3.794, 11.564], [3.756, 8.474, 9.381], [8.5, 3.417, 5.268], [6.584, 8.789, 8.187], [3.73, 5.756, 15.74], [10.037, 6.081, 14.361], [1.533, 9.385, 7.207], [3.312, 3.668, 7.5], [7.314, 9.8, 9.236], [7.431, 1.242, 14.791], [0.505, 9.265, 9.6], [5.182, 1.82, 7.942], [0.404, 9.992, 13.764], [8.871, 2.446, 12.753], [5.657, 4.153, 14.204], [1.046, 8.33, 8.386], [0.61, 1.354, 10.441], [8.383, 9.548, 23.198], [4.885, 0.484, 24.725], [6.996, 6.581, 18.791], [1.574, 10.46, 19.55], [8.504, 6.629, 20.828], [7.051, 8.23, 17.3], [3.425, 1.282, 19.523], [4.83, 9.316, 21.087], [10.1, 2.655, 20.568], [10.13, 5.416, 22.917], [1.378, 4.297, 23.202], [3.133, 0.16, 22.914], [3.131, 5.408, 22.907], [4.461, 3.991, 17.777], [10.133, 0.165, 22.906], [1.303, 1.647, 20.671], [2.811, 8.699, 17.137], [6.632, 6.884, 24.299], [1.38, 0.482, 24.726], [2.444, 4.522, 19.237], [4.867, 10.346, 19.253], [1.378, 2.924, 24.676], [6.074, 6.765, 16.374], [9.76, 3.496, 18.73], [4.877, 2.926, 24.68], [8.428, 5.263, 19.194], [3.13, 2.882, 22.72], [3.194, 6.907, 18.191], [6.716, 2.798, 20.565], [8.379, 5.736, 24.732], [1.27, 9.308, 21.148], [1.124, 4.114, 21.122], [4.971, 6.65, 20.752], [1.741, 10.402, 17.45], [10.131, 8.139, 22.719], [6.631, 8.137, 22.716], [6.718, 7.612, 20.631], [10.132, 6.886, 24.304], [4.882, 5.734, 24.721], [6.926, 3.699, 18.573], [10.133, 2.889, 22.718], [8.337, 4.048, 20.946], [3.132, 6.881, 24.295], [3.132, 8.134, 22.711], [10.133, 1.632, 24.3], [6.633, 0.165, 22.908], [6.632, 1.63, 24.304], [2.958, 3.025, 20.493], [7.521, 10.357, 17.305], [8.383, 0.483, 24.726], [1.382, 9.548, 23.198], [3.132, 1.631, 24.304], [10.297, 7.749, 20.642], [6.138, 3.873, 15.753], [8.381, 8.178, 24.672], [3.341, 7.686, 20.677], [4.881, 8.176, 24.669], [8.384, 2.924, 24.674], [4.881, 4.293, 23.201], [6.632, 5.412, 22.91], [8.382, 4.3, 23.204], [8.503, 1.507, 20.704], [8.875, 8.43, 18.422], [8.539, 9.24, 20.985], [1.384, 8.176, 24.67], [4.883, 9.547, 23.198], [4.883, 3.577, 20.961], [8.23, 10.43, 19.35], [1.384, 5.735, 24.728], [1.091, 7.682, 16.454], [6.627, 2.886, 22.723], [1.609, 6.678, 20.911], [3.095, 5.234, 17.327], [10.204, 7.308, 17.556], [1.325, 5.345, 20.079], [10.422, 6.071, 19.274], [7.8, 7.177, 13.536], [0.45, 0.725, 17.408], [9.21, 5.514, 17.243], [6.393, 1.054, 19.726], [3.157, 9.144, 19.243], [1.315, 4.706, 16.682], [1.94, 4.434, 13.565], [6.146, 0.348, 15.91], [3.62, 8.253, 15.406], [0.405, 5.298, 12.79], [10.229, 3.746, 16.798], [6.56, 9.04, 19.223], [0.714, 8.419, 18.898], [9.214, 3.185, 15.248], [10.167, 0.545, 18.802], [0.458, 2.089, 16.826], [5.099, 7.263, 14.875], [6.362, 9.033, 15.397], [4.825, 9.606, 17.389], [8.703, 5.251, 12.163], [5.707, 1.769, 17.209]]}, "structure_after_r2SCAN": {"cell_angstrom": [10.5, 10.5, 30.0], "elements": "O O Si O Si Si Si O O O O Si O O O O O O O Si O Si O Si O Si Si O O Si O Si O O O O O Si O O Si O Si Si O O Si O O O O Si Si O O O Si O Si O O O O O O O O Si O Si Si O Hf O O Hf O Hf O O Hf O Hf O O O O O Hf Hf O O Hf O O O O Hf O O Hf O O O O O O O Hf Hf O O O O Hf O Hf O Hf Hf O O Hf Hf Hf O O Hf O O Hf O Hf O O O O Hf O Hf O O O O Nb Nb Be O O Be O O O O O Nb O Nb Nb O O O O O Nb O O O O", "tags": "0111000110110110100101010110110110111100010001011111101100011000100111012211111112222121122112112121121111221221212222211222112122222111221121211111111111111111111111111", "positions_angstrom": [[1.367, 3.552, 9.298], [0.898, 6.565, 11.885], [6.901, 4.828, 9.822], [5.22, 5.571, 13.792], [2.68, 0.043, 7.503], [1.785, 3.06, 7.802], [7.221, 2.867, 6.187], [4.299, 0.392, 15.081], [9.921, 8.57, 13.955], [1.906, 1.447, 7.735], [6.24, 9.829, 11.598], [4.795, 9.213, 12.104], [5.672, 4.278, 8.89], [1.77, 9.858, 14.505], [5.144, 8.087, 13.168], [3.459, 10.0, 8.849], [4.338, 3.151, 13.601], [0.466, 3.497, 6.877], [2.461, 7.602, 8.829], [2.805, 3.04, 13.12], [6.526, 1.433, 5.786], [3.055, 0.289, 14.046], [8.234, 2.994, 7.539], [7.613, 9.458, 10.8], [9.153, 5.465, 6.809], [7.637, 6.555, 11.967], [8.733, 1.731, 14.249], [6.089, 9.77, 7.02], [8.955, 10.306, 11.088], [5.668, 3.199, 17.229], [8.081, 5.749, 9.128], [0.06, 10.321, 10.758], [2.578, 2.76, 11.526], [5.876, 3.805, 6.4], [2.294, 1.712, 13.89], [0.735, 9.971, 12.185], [6.453, 5.815, 11.098], [1.158, 2.793, 10.708], [10.291, 7.312, 8.122], [7.688, 7.738, 7.598], [4.943, 3.433, 7.711], [9.912, 0.62, 14.305], [8.811, 6.591, 7.93], [9.366, 3.856, 6.657], [3.839, 0.305, 6.356], [3.917, 8.476, 10.959], [5.399, 0.698, 6.752], [6.819, 3.707, 13.232], [8.684, 7.596, 16.025], [7.998, 7.879, 11.09], [3.797, 10.358, 12.669], [9.071, 7.303, 14.454], [7.984, 3.64, 12.137], [5.242, 8.067, 8.81], [7.516, 3.512, 10.594], [0.147, 3.725, 11.545], [3.756, 8.474, 9.381], [8.5, 3.417, 5.268], [6.584, 8.789, 8.187], [3.58, 5.583, 15.766], [9.966, 5.958, 14.356], [1.533, 9.385, 7.207], [3.312, 3.668, 7.5], [7.314, 9.8, 9.236], [7.309, 1.046, 14.717], [0.505, 9.265, 9.6], [5.182, 1.82, 7.942], [0.322, 9.886, 13.738], [8.783, 2.357, 12.736], [5.557, 4.051, 14.158], [1.046, 8.33, 8.386], [0.545, 1.324, 10.401], [8.136, 9.255, 23.138], [4.638, 0.191, 24.665], [6.733, 6.359, 18.731], [1.366, 10.243, 19.519], [8.23, 6.393, 20.777], [6.948, 7.966, 17.254], [3.218, 1.05, 19.503], [4.645, 8.997, 21.022], [9.863, 2.409, 20.508], [9.883, 5.123, 22.856], [1.131, 4.004, 23.142], [2.886, -0.133, 22.853], [2.884, 5.115, 22.847], [4.212, 3.71, 17.709], [9.886, -0.128, 22.845], [1.079, 1.419, 20.626], [2.626, 8.522, 17.096], [6.386, 6.591, 24.238], [1.134, 0.189, 24.666], [2.242, 4.332, 19.226], [4.653, 10.105, 19.22], [1.131, 2.631, 24.616], [5.967, 6.549, 16.281], [9.494, 3.277, 18.685], [4.63, 2.633, 24.62], [8.184, 5.054, 19.148], [2.883, 2.589, 22.66], [3.021, 6.726, 18.19], [6.485, 2.568, 20.51], [8.133, 5.443, 24.672], [0.996, 9.069, 21.082], [0.87, 3.863, 21.061], [4.707, 6.37, 20.693], [1.509, 10.195, 17.42], [9.884, 7.846, 22.659], [6.384, 7.844, 22.655], [6.424, 7.378, 20.563], [9.885, 6.593, 24.244], [4.635, 5.442, 24.661], [6.684, 3.52, 18.539], [9.886, 2.596, 22.658], [8.105, 3.802, 20.9], [2.886, 6.588, 24.235], [2.885, 7.84, 22.651], [9.886, 1.339, 24.24], [6.386, -0.128, 22.848], [6.386, 1.337, 24.243], [2.733, 2.793, 20.44], [7.378, 10.124, 17.278], [8.136, 0.19, 24.666], [1.135, 9.254, 23.137], [2.885, 1.338, 24.244], [10.021, 7.512, 20.568], [5.971, 3.749, 15.721], [8.134, 7.885, 24.611], [3.081, 7.408, 20.583], [4.634, 7.883, 24.609], [8.137, 2.631, 24.614], [4.634, 4.0, 23.141], [6.386, 5.119, 22.85], [8.135, 4.006, 23.143], [8.262, 1.272, 20.665], [8.729, 8.123, 18.453], [8.295, 9.001, 20.939], [1.137, 7.883, 24.61], [4.636, 9.254, 23.137], [4.648, 3.325, 20.925], [8.009, 10.21, 19.321], [1.137, 5.442, 24.667], [0.928, 7.495, 16.379], [6.38, 2.593, 22.662], [1.347, 6.436, 20.89], [2.902, 5.046, 17.31], [10.087, 7.059, 17.512], [1.082, 5.111, 20.054], [10.2, 5.812, 19.247], [7.727, 7.086, 13.524], [0.257, 0.565, 17.393], [8.966, 5.31, 17.202], [6.169, 0.83, 19.666], [2.936, 8.942, 19.219], [1.08, 4.633, 16.704], [1.923, 4.336, 13.535], [6.033, 0.171, 15.878], [3.446, 8.064, 15.364], [0.379, 5.219, 12.786], [10.034, 3.579, 16.796], [6.35, 8.811, 19.136], [0.566, 8.144, 18.835], [9.041, 2.993, 15.261], [9.946, 0.342, 18.77], [0.342, 1.957, 16.865], [4.949, 7.136, 14.838], [6.204, 8.834, 15.415], [4.558, 9.492, 17.342], [8.687, 5.209, 12.132], [5.62, 1.594, 17.137]]}, "run_times": ["melt and quench of 2 cells with the learned potential PET-MAD, 64 runs (169 atoms): 3,645 to 6,798 s each on 4 vCPUs (AMD EPYC).", "r²SCAN relaxation, 128 runs (169 atoms): 113 to 1,267 s each on 16 vCPUs (AMD EPYC, Intel Xeon).", "HSE06 single point, 4 runs (169 atoms): 490 to 841 s each on 16 vCPUs (AMD EPYC, Intel Xeon)."]}